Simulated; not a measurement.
{"formula": "Ba2Pd4Zn3In", "space_group": "P-4m2", "property": "orbital make-up of the electronic states", "method": {"name": "r²SCAN, with Löwdin's projections of the states", "program": "our DFT code", "known_error": "In our tests on 61 crystals, our DFT code and VASP agreed within 0.05 eV on a centre and 1 point on a share nine times in ten, but another choice of orbitals often changes a share by 10 to 60% of itself, and typically moves a centre by 0.1 eV, or by 0.3 for an early metal's d and 0.7 for a metal's p."}, "notes": ["Our DFT code projects the states on free atoms' orbitals, made orthogonal by Löwdin's method, and our own script averages over energy, so counts and shares are approximate.", "A shell's centre is the mean energy of the middle 80% of its filled states, over all its element's atoms, and its marks are the means around their 10% and 90% points. Its count includes its share of the bonds, so a formally empty shell has one too.", "In our tests against measurement (in arXiv:1505.05245 and arXiv:2007.11150), r²SCAN put the d states of Zn and Cd 1.6 to 3.2 eV too high.", "Energies are from the Fermi level, and states are counted down to −12 eV, or −17 for Ba 5p, Zn 3d, In 5s and In 5p. A shell may have gaps between its marks, so its centre is a mean and needn't be a level. Weight in a distant band can pull a mark far out, and the centre too.", "Densities of states are of both spins, and are converged to about 5%, except beside narrow peaks and in dips. Those at the Fermi level are averaged over about 0.1 eV, so beside a steep edge they take in its tail.", "The rest of the states lies in shells that aren't named, such as most elements' outer s, or in no orbital, as between the atoms. Most metals' empty p shells aren't projected on, so their neighbours' counts and shares take in part of that weight.", "The empty d shell of Ba is projected on for the shares, and not for the counts.", "The d shell of Ba is wide enough to take in part of the neighbours' states, so its weight at the Fermi level can be too high.", "These states are calculated without spin–orbit coupling, which would split Ba 5p and In 5p."], "structure": {"cell": {"a": 4.518, "c": 10.702}, "sites": [["Ba", "2g", 0, 0.5, 0.236], ["Pd", "1a", 0, 0, 0], ["Pd", "1b", 0.5, 0.5, 0], ["Pd", "2g", 0, 0.5, 0.6361], ["Zn", "1c", 0.5, 0.5, 0.5], ["Zn", "2g", 0, 0.5, 0.8827], ["In", "1d", 0, 0, 0.5]], "relaxed_in": "r²SCAN", "starting_structure": "a calculated one from the Alexandria database"}, "values": {"filled_shells": {"Ba 5p": {"electrons_per_atom": 6.0, "centre_eV": -13.55, "lower_mark_eV": -13.7, "upper_mark_eV": -12.9}, "Pd 4d": {"electrons_per_atom": 9.6, "centre_eV": -2.93, "lower_mark_eV": -4.1, "upper_mark_eV": -2.1}, "Zn 3d": {"electrons_per_atom": 10.0, "centre_eV": -7.27, "lower_mark_eV": -7.4, "upper_mark_eV": -7.1}, "In 5s": {"electrons_per_atom": 1.5, "centre_eV": -5.43, "lower_mark_eV": -7.6, "upper_mark_eV": -1.0}, "In 5p": {"electrons_per_atom": 2.4, "centre_eV": -2.77, "lower_mark_eV": -6.5, "upper_mark_eV": -0.3}}, "states_at_the_fermi_level_per_eV_per_atom": 0.46, "mean_states_per_eV_per_atom_in_ranges_from_the_fermi_level": {"−1.5 to 0 eV": 0.35, "−0.3 to 0 eV": 0.38, "0 to 0.3 eV": 0.45, "0 to 1.5 eV": 0.52}, "shares_at_the_fermi_level_percent": {"Ba 5d": 25, "In 5p": 19, "Pd 4d": 18, "In 5s": 2, "the rest": 36}, "states_at_the_fermi_level_per_eV_per_atom_of_its_element": {"Ba 5d": 0.58, "Pd 4d": 0.21, "Zn 3d": 0.006, "In 5s": 0.072, "In 5p": 0.86}}, "ground_state": {"method": "r²SCAN", "program": "our DFT code", "energy_above_hull_meV_per_atom": 71, "magnetic_order": "none"}, "notes_on_the_results": {"notes": ["Within 1.5 eV of the Fermi level the density of states, per eV and atom and averaged over about 0.1 eV, is highest (0.69) at +1.25 eV. Within 1.5 eV of the Fermi level it is lowest (0.24) at −0.90 eV."]}, "run_times": {"this_property": ["Our DFT code, r²SCAN single point with density of states, 2 runs (10 atoms, 256 k-points, 1,350-point k-mesh for the density of states): 35 to 37 s each on 16 vCPUs (AMD EPYC).", "Of these, the runs added for the analysis of the shells (methods run: r²SCAN) used 9.3 vCPU-minutes.", "Of these, the runs added for the analysis of the Fermi level (methods run: r²SCAN) used 9.9 vCPU-minutes.", "A calculation may also rest on runs that weren't added for it."]}}